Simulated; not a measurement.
{"formula": "Na2GaAlS4", "space_group": "I-4", "property": "band gap", "method": {"name": "HSE06, without phonons or spin–orbit coupling, but for the values that name the coupling", "program": "dft", "known_error": "In our tests on crystals other than halides to which it gave 4 to 6 eV, HSE06 missed 14 measured band gaps by 0.4 eV on average, nearly always too narrow, and 28 edges of absorption by as much, either way."}, "values": {"band_gap_eV": 4.28, "gap_type": "direct", "valence_top_at": "Γ", "conduction_bottom_at": "Γ", "least_direct_gap_eV": 4.28, "band_gap_with_spin_orbit_eV": 4.28}, "structure": {"cell": {"a": 6.303, "c": 9.111}, "sites": [["Na", "2a", 0, 0, 0], ["Na", "2c", 0, 0.5, 0.25], ["Ga", "2b", 0, 0, 0.5], ["Al", "2d", 0, 0.5, 0.75], ["S", "8g", 0.1852, 0.2505, 0.6272]], "relaxed_in": "r²SCAN", "starting_structure": "a calculated one from the Open Quantum Materials Database"}, "ground_state": {"method": "r²SCAN", "program": "dft", "energy_above_hull_meV_per_atom": 1, "band_gap_eV": 3.8, "magnetic_order": "none"}, "notes_on_the_results": {"notes": ["Spin–orbit coupling doesn't change the gap in r²SCAN on this structure, and so is taken not to change HSE06's."]}, "run_times": {"this_property": ["HSE06 single point with band energies (8 atoms, 3×3×3 k-mesh, bands at 7 k-points): 18 s on 16 vCPUs (Intel Xeon).", "r²SCAN+SOC single point with band energies (8 atoms, 4×4×4 k-mesh, with a search for the band edges over many further k-points): 10 s on 16 vCPUs (Intel Xeon).", "Together these used 7.5 vCPU-minutes.", "Of these, the runs added for a study of the band edges with spin–orbit coupling (methods run: r²SCAN+SOC) used 2.7 vCPU-minutes.", "A calculation may also rest on runs that weren't added for it."]}}